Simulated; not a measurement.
{"formula": "Ta2Ru3Sn2", "space_group": "R3m", "property": "lattice thermal conductivity", "of": {"temperature_K": 600}, "method": {"name": "the phonons' Boltzmann equation with three-phonon, four-phonon and isotope scattering, and wave-like tunnelling between branches, on forces from r²SCAN", "program": "The DFT code, phono3py 4.13 and FourPhonon 1.3, with our own scripts for the force constants", "known_error": "In our test of r²SCAN near 300 K on 44 crystals that are bonded in three dimensions, it lay typically 13% above single crystals' measured values and 50% above polycrystals', and one in ten was off by a factor of 2."}, "notes": ["The crystal is taken as perfectly ordered, and any mixing of its elements on one kind of site, as in a solid solution, would usually lower the conductivity, and greatly if their masses differ widely.", "The conductivity is a mean over directions, for the perfect lattice as it is at 0 K, whether or not that survives to this temperature.", "The force constants were fitted to the forces in 178 randomly displaced supercells, with Born charges found by perturbation theory with r²SCAN.", "The strongest bonds set the cubic forces' share, which says little of a loosely held atom.", "The carriers' medians are weighted by the heat that each mode carries, and that of the free path needn't be the product of the other two. These medians follow whichever modes still carry the heat, so more scattering can raise them.", "Branches are counted from the lowest at each wavevector.", "The phonons' mesh has 1,521 wavevectors, and a listed mode's share of the heat is that of all its equivalent wavevectors together. The modes nearest Γ also stand for the longer waves that the mesh misses, so their shares, and those of the lowest frequencies, depend on the mesh.", "Tunnelling between branches is in the conductivity, and is left out of the shares of the heat and of the medians.", "An element's sites are numbered in the order in which the structure lists them.", "Wavevectors q are in the reciprocal axes of the conventional cell.", "The values leave out spin–orbit coupling.", "The remaining notes are on the crystal's structure and ground state.", "In an intermetallic compound, boride, carbide or silicide of a transition metal, the gap in r²SCAN can be too wide as well as too narrow."], "structure": {"cell": {"a": 4.431, "c": 21.524}, "sites": [["Ta", "3a", 0, 0, 0], ["Ta", "3a", 0, 0, 0.4939], ["Ru", "3a", 0, 0, 0.1239], ["Ru", "3a", 0, 0, 0.6198], ["Ru", "3a", 0, 0, 0.8724], ["Sn", "3a", 0, 0, 0.254], ["Sn", "3a", 0, 0, 0.743]], "relaxed_in": "r²SCAN", "starting_structure": "a calculated one from the Open Quantum Materials Database"}, "values": {"conductivity_W_per_m_K": 5.2, "conductivity_by_axis_W_per_m_K": {"a": 5.2, "b": 5.2, "c": 5.1}, "isotopically_pure_conductivity_W_per_m_K": 5.3, "conductivity_in_100_nm_grains_W_per_m_K": 3.8, "conductivity_by_axis_within_one_100_nm_grain_W_per_m_K": {"a": 3.8, "b": 3.8, "c": 3.7}, "frequency_below_which_heat_is_carried_in_100_nm_grains_cm-1": {"50%": 81, "90%": 167}, "percent_of_heat_by_the_lowest_three_branches_in_100_nm_grains": 62, "lattice_thermal_diffusivity_mm2_per_s": 2.2, "isochoric_heat_capacity_MJ_per_m3_K": 2.34, "heat_carriers": {"median_free_path_nm": 25, "median_speed_km_per_s": 2.6, "median_lifetime_ps": 8.0, "percent_of_heat_capacity_that_carries_half_the_heat": 1.4}, "frequency_below_which_heat_is_carried_cm-1": {"50%": 66, "90%": 154}, "percent_of_heat_by_frequency_cm-1": {"0 to 20": 6, "20 to 40": 19, "40 to 60": 18, "60 to 80": 18, "80 to 100": 12, "100 to 120": 9, "120 to 140": 5, "140 to 160": 4, "160 to 180": 3, "180 to 200": 3, "over 200": 3}, "percent_of_heat_by_branch": {"1": 21, "2": 24, "3": 26, "4": 5, "5": 7, "6": 3, "7 to 21": 14}, "modes_that_carry_the_most_heat": [{"branch": 3, "at": "q = (1/13, 0, 0)", "equivalent_wavevectors": 6, "frequency_cm-1": 36, "speed_km_per_s": 5.3, "lifetime_ps": 33, "percent_of_heat": 4.8}, {"branch": 3, "at": "q = (1/13, 0, 1/3)", "equivalent_wavevectors": 6, "frequency_cm-1": 44, "speed_km_per_s": 5.2, "lifetime_ps": 26, "percent_of_heat": 2.9}, {"branch": 2, "at": "q = (1/13, 0, 0)", "equivalent_wavevectors": 6, "frequency_cm-1": 19, "speed_km_per_s": 2.9, "lifetime_ps": 56, "percent_of_heat": 2.4}, {"branch": 3, "at": "q = (0, 1/13, 1/3)", "equivalent_wavevectors": 6, "frequency_cm-1": 44, "speed_km_per_s": 5.1, "lifetime_ps": 22, "percent_of_heat": 2.4}, {"branch": 1, "at": "q = (1/13, 0, 0)", "equivalent_wavevectors": 6, "frequency_cm-1": 19, "speed_km_per_s": 2.8, "lifetime_ps": 53, "percent_of_heat": 2.1}, {"branch": 3, "at": "q = (0, 0, 1/3)", "equivalent_wavevectors": 2, "frequency_cm-1": 28, "speed_km_per_s": 5.3, "lifetime_ps": 47, "percent_of_heat": 1.8}, {"branch": 3, "at": "q = (1/13, 1/13, 1/3)", "equivalent_wavevectors": 12, "frequency_cm-1": 66, "speed_km_per_s": 4.9, "lifetime_ps": 10, "percent_of_heat": 1.7}, {"branch": 1, "at": "q = (0, 1/13, 1/3)", "equivalent_wavevectors": 6, "frequency_cm-1": 24, "speed_km_per_s": 2.8, "lifetime_ps": 48, "percent_of_heat": 1.6}], "heat_capacity_weighted_anharmonic_linewidth_percent_of_frequency": 1.2, "cubic_forces_at_classical_thermal_displacements_percent_of_harmonic": 17, "four_phonon_percent_of_heat_carrying_phonons_scattering": 5, "tunnelling_percent_of_conductivity": 4}, "ground_state": {"method": "r²SCAN", "program": "dft", "energy_above_hull_meV_per_atom": 0, "magnetic_order": "none"}, "notes_on_the_results": {"notes": ["The conductivity would be 5% higher without four-phonon scattering, and 1% lower in the relaxation-time approximation.", "Our own correction for the longest sound waves, which phono3py's mesh samples poorly, gives 10% of the conductivity.", "The grains' walls are taken to scatter every phonon. The conductivity in grains includes 0.21 W/(m K) of tunnelling, which was calculated again with the walls' scattering added to the modes' widths. The values by axis within one grain include tunnelling.", "Tunnelling isn't calculated again for the mean values without four-phonon scattering and with one isotope of each element, but is held at 0.21 W/(m K).", "By the fitted force constants, the lowest optical mode at Γ is 110 cm⁻¹, moving the atoms mostly perpendicular to c, with 59% of its kinetic energy on Ta (36% on Ta2 and 23% on Ta1), 21% on Ru (14% on Ru2) and 20% on Sn (12% on Sn1); and the lowest mode of the waves that double the cell, at q = (0, 0, 3/2), is 57 cm⁻¹, moving the atoms mostly perpendicular to c, with 42% of its kinetic energy on Ru (17% on Ru3 and 13% on Ru2), 35% on Ta (32% on Ta2) and 23% on Sn (17% on Sn1). A mode can be low because its atoms are heavy, so these shares needn't show which atom is held most loosely.", "A separate calculation of its harmonic spectrum, by frozen waves, found no imaginary mode at its own wavevectors."]}, "run_times": {"this_property": ["Drawing of randomly displaced supercells: 2 s on 4 vCPUs (AMD EPYC).", "r²SCAN single point, 156 runs: from 14 s (21 atoms, 16 k-points) to 39 s (28 atoms, 18 k-points) on 4 vCPUs (AMD EPYC), summing to 72 min.", "r²SCAN single point, 26 runs: from 11 s (28 atoms, 24 k-points) to 21 s (35 atoms, 3×3×3 k-mesh) on 16 vCPUs (AMD EPYC), summing to 6.6 min.", "r²SCAN DFPT permittivity and Born charges with their ground state (7 atoms, 196 k-points, further k-points of its own for the field's response): 20 s on 16 vCPUs (AMD EPYC).", "phono3py and FourPhonon, phonon Boltzmann transport with three-phonon scattering and randomly sampled four-phonon processes, after a fit of force constants to given forces (7 atoms, 1,521 three-phonon q-points): 3.4 min on 16 vCPUs (AMD EPYC).", "Together these used 7.5 vCPU-hours."]}}